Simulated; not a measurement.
{"formula": "Ca3YAl8", "space_group": "P3m1", "property": "plasma frequency and Fermi velocity", "method": {"name": "r²SCAN", "program": "The DFT code and BoltzTraP2 26.3.1", "known_error": "In our tests on 28 metals, its plasma frequencies missed the measured ones by 13% in the median and were mostly too high, most of all in the magnets Fe and FeSn, at 1.7 and 2.6 times the measured."}, "notes": ["BoltzTraP2 interpolated the bands from 1939 irreducible k-points. The sums over the Fermi surface are at 300 K, without spin–orbit coupling. The plasma frequency is Drude's, unscreened. All electrons are taken to have one mean free path λ, which isn't calculated. Correlations that make electrons heavier are left out."], "caution": "The crystal's structure or ground state is in some doubt; see the notes after the results.", "values": {"plasma_frequency_eV": 4.15, "rms_fermi_velocity_1e5_m_per_s": 5.39, "resistivity_times_mean_free_path_1e-16_ohm_m2": 16.5, "lowest_plasma_frequency_eV": 4.07, "highest_plasma_frequency_eV": 4.31, "resistivity_times_mean_free_path_along_best_axis_1e-16_ohm_m2": 15.1, "resistivity_times_mean_free_path_along_worst_axis_1e-16_ohm_m2": 17.3}, "structure": {"cell": {"a": 5.607, "c": 9.226}, "sites": [["Ca", "1a", 0, 0, 0], ["Ca", "1a", 0, 0, 0.3658], ["Ca", "1b", "1/3", "2/3", 0.4977], ["Y", "1b", "1/3", "2/3", 0.8642], ["Al", "1c", "2/3", "1/3", 0.431], ["Al", "1c", "2/3", "1/3", 0.9325], ["Al", "3d", 0.4969, 0.5031, 0.1792], ["Al", "3d", 0.8356, 0.1644, 0.686]], "relaxed_in": "r²SCAN", "starting_structure": "a calculated one from the Alexandria database"}, "ground_state": {"method": "r²SCAN", "program": "dft", "energy_above_hull_meV_per_atom": 25, "magnetic_order": "none"}, "notes_on_the_results": {"notes": ["The plasma frequency is 4.07 eV in the ab plane and 4.31 along c, with a root mean square of 4.15. On their own k-mesh, these sums have 0.48 states per eV and atom at the Fermi level.", "The resistivity times λ is 17.3 × 10⁻¹⁶ Ω m² in the ab plane and 15.1 along c, with a harmonic mean of 16.5.", "The remaining notes are on the crystal's structure and ground state.", "Another structure of this formula, one built by analogy with a form of Ca₃GdAl₈, in space group R3m, lies 17 meV per atom below the crystal."]}, "run_times": {"this_property": ["r²SCAN single point with band energies, 9 runs (12 atoms, 240 k-points): from 9 s (bands at 101 k-points) to 43 s (bands at 1,939 k-points) on 16 vCPUs, summing to 2.4 min.", "BoltzTraP2, band interpolation and Boltzmann transport, 5 runs (12 atoms, 7 bands): from 6 s (44 irreducible k-points) to 32 s (1,939 irreducible k-points) on 4 vCPUs (Intel Xeon), summing to 69 s.", "Together these used 42 vCPU-minutes."]}}